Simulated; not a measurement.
{"formula": "BaAl2Sb2O7", "space_group": "R32", "property": "point defect", "of": {"defect": "Si on Al's site"}, "method": {"name": "HSE06 supercell at one k-point, with the atoms held where r²SCAN left them after a search in PBEsol, and corrected for its size", "program": "VASP 6.6.1, with our DFT code for the band gap and the permittivities, and pydefect 0.10.1 for the correction", "known_error": "Twenty donors' levels were 0.13 eV from measured ones on average, but the eight deeper than 0.1 eV were 0.3 off and the worst 1.2."}, "notes": ["Charges from +1 to −1 were calculated, in a supercell of 48 atoms whose images lie 10.2 Å apart. There, at one mean-value k-point, away from Γ, VASP relaxed eleven defect structures with PBEsol, and then, with r²SCAN, the best at each charge that the defect held. A relaxation stops, often at its first step in the second functional, once it is predicted to gain under 4 meV more in the first or 8 meV in the second, and that gain is counted. One that runs out of steps may have up to 50 meV left. The size correction (after Kumagai and Oba) uses a static permittivity of 6.3 to 9.1 by axis.", "VASP then ran HSE06 on four of the defect's structures and on the perfect cell, with the atoms held. Those are the states that were stable in r²SCAN or might become so, and the hybrid hasn't tested any other charge. The valence-band top is the perfect cell's highest level, moved by r²SCAN's step from its k-point to the true top, and the gap of 4.4 eV is HSE06's by our DFT code. These values leave out spin–orbit coupling, which hardly changes the ground state's gap.", "Only the nearest neighbours are listed, so longer bonds may be left out.", "The remaining notes are on the crystal's structure and ground state.", "The gap in r²SCAN is typically 20 to 30% too narrow, by our tests."], "caution": "Some of these results are doubtful; see the notes after them.", "structure": {"cell": {"a": 5.461, "c": 24.014}, "sites": [["Ba", "3a", 0, 0, 0], ["Al", "6c", 0, 0, 0.4286], ["Sb", "6c", 0, 0, 0.2205], ["O", "3b", 0, 0, 0.5], ["O", "18f", -0.0001, 0.5899, 0.0691]], "relaxed_in": "r²SCAN", "starting_structure": "a calculated one from the Materials Project"}, "values": {"host_band_gap_eV": 4.44, "stable_charges": null, "transition_levels": [{"charges": "+1/-1", "above_valence_band_eV": null, "below_conduction_band_eV": null}]}, "ground_state": {"method": "r²SCAN", "program": "our DFT code", "energy_above_hull_meV_per_atom": 2, "magnetic_order": "none"}, "notes_on_the_results": {"notes": ["As the Fermi level rises through the gap, the defect's charge seems to go from +1 to −1. (+1/−1) isn't settled: at a charge of 0, the study in r²SCAN, with self-interaction taken out, traps its electron, and the hybrid binds it less than that study does, and by under 0.6 eV if at all, on a structure from that study. Whatever that state's energy, the charges +1 and −1 cross 3.90 eV above the valence-band top and 0.54 eV below the conduction-band bottom, so the donor level is at least that deep. The charge of −1 may not be stable at all, since the state at a charge of 0 may lie lower.", "Counting from the valence-band top, the study from r²SCAN's energies, in the same gap, has (+1/0) at 3.25 eV; (0/−1) unsettled at 4.33 eV. That study's energy at a charge of 0 isn't plain r²SCAN's, whose self-interaction tends to spread a carrier. The trapped electron's energy is taken from its orbital, as calculated in the same structure without that carrier. Not all of that study's levels are settled.", "At a charge of +1, it has 4 O at 1.60 to 1.65 Å, where Al had 4 O at 1.72 to 1.77 Å. At a charge of −1, it has 4 O at 1.59 to 1.68 Å, where Al had 4 O at 1.72 to 1.77 Å.", "With self-interaction taken out, the study in r²SCAN traps an electron 1.19 eV from the conduction-band bottom, at a charge of 0. Methods can differ by half an eV or more on such a carrier, even on one structure.", "These further numbers aren't settled. A state at a charge of 0 isn't counted, since a carrier is bound less than in r²SCAN with its self-interaction taken out. If it is counted, then by HSE06's own states, at +1, 0 and −1, the metastable (+1/0) lies 0.51 eV below the conduction-band bottom.", "HSE06 often makes so wide a gap too narrow, by a few tenths of an eV or, in the widest, by over 2 eV, so levels may lie further from one edge or both than is given, and one just inside the true gap may be missed."]}, "run_times": {"this_property": ["Our DFT code, r²SCAN single point (12 atoms, 49 k-points): 8 s on 4 vCPUs (AMD EPYC).", "Our DFT code, HSE06 single point with band energies (12 atoms, 36 k-points, bands at 2 k-points): 34 s on 16 vCPUs (AMD EPYC).", "Our DFT code, r²SCAN single point with band energies (12 atoms, 108 k-points, bands at 4 k-points): 12 s on 4 vCPUs (AMD EPYC).", "Our DFT code, r²SCAN DFPT Γ-point phonons, permittivity and Born charges with their ground state (12 atoms, 49 k-points, further k-points of its own for the field's response): 14 s on 16 vCPUs (AMD EPYC).", "pydefect, finite-size charge corrections, 16 runs: 2 to 4 s each on 4 vCPUs, summing to 40 s.", "Its runs, timed or not, include those on the perfect crystal, and the semilocal search for the defect's structures."]}}